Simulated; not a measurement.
{"formula": "Cu3Sn", "space_group": "Pmmn", "property": "shifts of the vibrations at Γ with pressure", "method": {"name": "harmonic modes at Γ, from force constants by perturbation theory in r²SCAN, in cells with 2% less and more volume, with the shape and atoms relaxed", "program": "The DFT code, with our own scripts for the modes and their slopes", "known_error": "In our only test on a metal, Sb, the slope was nearly twice the measured one, while in 14 insulators without moments, half of 62 measured slopes, all under 10 cm⁻¹ per GPa, were met within 0.4."}, "notes": ["A Grüneisen parameter is −d ln ν/d ln V, and a slope is that times the frequency over the bulk modulus, both at zero pressure and 0 K.", "In our tests, two codes' Grüneisen parameters differed by up to 0.15 for lines above 170 cm⁻¹, and mostly by up to 0.4 for those from 90 to 150, and none under 90 was compared. For a line near 90 cm⁻¹ that pressure softens fast, they were −5.9 and −4.4.", "The k-points can move a metal's low modes far: in our tests a denser mesh raised one by half in one metal, and made a large imaginary one real in another.", "The values leave out spin–orbit coupling.", "The remaining notes are on the crystal's structure and ground state.", "r²SCAN puts grey tin, the reference for Sn, about 0.1 eV per atom too far below white tin, the metal (against the real difference in Mehl et al., arXiv:2010.07168). So a metal's formation energy can be about 0.1 eV too high for each Sn atom, as our fit to measured intermetallics also finds, with a wide scatter. That changes its energy above the hull only where elemental Sn is a competing phase."], "caution": "Some of these results are doubtful; see the notes after them.", "values": {"highest_mode_slope_cm-1_per_GPa": 3.9, "highest_mode_gruneisen_parameter": 2.2, "least_gruneisen_parameter_of_modes_from_50_cm-1": 1.6, "modes": [{"frequency_cm-1": 92, "symmetry": "B3g", "allowed_in": "Raman", "gruneisen_parameter": 2.1, "slope_cm-1_per_GPa": 1.6, "kinetic_energy_and_motion": "Cu 63%, Sn 37%"}, {"frequency_cm-1": 101, "symmetry": "Ag", "allowed_in": "Raman", "gruneisen_parameter": 2.1, "slope_cm-1_per_GPa": 1.7, "kinetic_energy_and_motion": "Sn 62%, Cu 38%"}, {"frequency_cm-1": 101, "symmetry": "B2g", "allowed_in": "Raman", "gruneisen_parameter": 1.6, "slope_cm-1_per_GPa": 1.3, "kinetic_energy_and_motion": "Sn 76%, Cu 24%"}, {"frequency_cm-1": 102, "symmetry": "B2u", "allowed_in": "infrared", "gruneisen_parameter": 3.7, "slope_cm-1_per_GPa": 3.1, "kinetic_energy_and_motion": "Cu 98%"}, {"frequency_cm-1": 106, "symmetry": "B1u", "allowed_in": "infrared", "gruneisen_parameter": 3.6, "slope_cm-1_per_GPa": 3.1, "kinetic_energy_and_motion": "Cu 83%, Sn 17%"}, {"frequency_cm-1": 109, "symmetry": "Ag", "allowed_in": "Raman", "gruneisen_parameter": 2.2, "slope_cm-1_per_GPa": 1.9, "kinetic_energy_and_motion": "Cu 91%"}, {"frequency_cm-1": 112, "symmetry": "B3g", "allowed_in": "Raman", "gruneisen_parameter": 1.7, "slope_cm-1_per_GPa": 1.5, "kinetic_energy_and_motion": "Cu 85%"}, {"frequency_cm-1": 119, "symmetry": "B2g", "allowed_in": "Raman", "gruneisen_parameter": 2.4, "slope_cm-1_per_GPa": 2.3, "kinetic_energy_and_motion": "Cu 100%"}, {"frequency_cm-1": 119, "symmetry": "Au", "allowed_in": "neither Raman nor infrared", "gruneisen_parameter": 2.2, "slope_cm-1_per_GPa": 2.2, "kinetic_energy_and_motion": "Cu 100%"}, {"frequency_cm-1": 139, "symmetry": "B2u", "allowed_in": "infrared", "gruneisen_parameter": 2.1, "slope_cm-1_per_GPa": 2.4, "kinetic_energy_and_motion": "Cu 73%, Sn 27%"}, {"frequency_cm-1": 140, "symmetry": "Ag", "allowed_in": "Raman", "gruneisen_parameter": 3.0, "slope_cm-1_per_GPa": 3.4, "kinetic_energy_and_motion": "Cu 100%"}, {"frequency_cm-1": 154, "symmetry": "B3u", "allowed_in": "infrared", "gruneisen_parameter": 2.5, "slope_cm-1_per_GPa": 3.1, "kinetic_energy_and_motion": "Cu 72%, Sn 28%"}, {"frequency_cm-1": 154, "symmetry": "B3g", "allowed_in": "Raman", "gruneisen_parameter": 2.2, "slope_cm-1_per_GPa": 2.7, "kinetic_energy_and_motion": "Cu 96%"}, {"frequency_cm-1": 164, "symmetry": "B1u", "allowed_in": "infrared", "gruneisen_parameter": 2.5, "slope_cm-1_per_GPa": 3.4, "kinetic_energy_and_motion": "Cu 100%"}, {"frequency_cm-1": 167, "symmetry": "B3u", "allowed_in": "infrared", "gruneisen_parameter": 2.2, "slope_cm-1_per_GPa": 2.9, "kinetic_energy_and_motion": "Cu 66%, Sn 34%"}, {"frequency_cm-1": 172, "symmetry": "B1g", "allowed_in": "Raman", "gruneisen_parameter": 2.05, "slope_cm-1_per_GPa": 2.9, "kinetic_energy_and_motion": "Cu 100%"}, {"frequency_cm-1": 177, "symmetry": "B1u", "allowed_in": "infrared", "gruneisen_parameter": 2.44, "slope_cm-1_per_GPa": 3.5, "kinetic_energy_and_motion": "Cu 55%, Sn 45%"}, {"frequency_cm-1": 184, "symmetry": "B2u", "allowed_in": "infrared", "gruneisen_parameter": 2.18, "slope_cm-1_per_GPa": 3.2, "kinetic_energy_and_motion": "Cu 67%, Sn 33%"}, {"frequency_cm-1": 186, "symmetry": "B3g", "allowed_in": "Raman", "gruneisen_parameter": 2.49, "slope_cm-1_per_GPa": 3.8, "kinetic_energy_and_motion": "Cu 56%, Sn 44%"}, {"frequency_cm-1": 192, "symmetry": "Ag", "allowed_in": "Raman", "gruneisen_parameter": 2.52, "slope_cm-1_per_GPa": 3.9, "kinetic_energy_and_motion": "Cu 71%, Sn 29%"}, {"frequency_cm-1": 219, "symmetry": "B2g", "allowed_in": "Raman", "gruneisen_parameter": 2.2, "slope_cm-1_per_GPa": 3.9, "kinetic_energy_and_motion": "Cu 77%, Sn 23%"}], "bulk_modulus_GPa": 123, "percent_change_of_axes_for_1_percent_of_volume": {"a": 0.21, "b": 0.35, "c": 0.44}}, "measured": ["Measured: bulk modulus 113.8 GPa (ultrasonic pulse-echo)."], "structure": {"origin_choice": 2, "cell": {"a": 4.288, "b": 5.46, "c": 4.792}, "sites": [["Cu", "2a", 0.25, 0.25, 0.201], ["Cu", "4e", 0.25, 0.503, 0.6553], ["Sn", "2b", 0.25, 0.75, 0.1578]], "relaxed_in": "r²SCAN", "starting_structure": "a calculated one from the Materials Project"}, "ground_state": {"method": "r²SCAN", "program": "dft", "energy_above_hull_meV_per_atom": 32, "magnetic_order": "none"}, "notes_on_the_results": {"notes": ["If it's really a metal, free electrons largely hide the infrared lines.", "A separate calculation of its harmonic spectrum, by frozen waves, found no imaginary mode at its own wavevectors.", "The remaining notes are on the crystal's structure and ground state.", "Another structure of this formula, one from the Materials Project in space group P6_3/mmc, lies 5 meV per atom below the crystal."]}, "run_times": {"this_property": ["r²SCAN relaxation in a fixed cell, 8 runs (8 atoms, 784 k-points): from 11 s (1 step) to 21 s (4 steps) on 16 vCPUs (AMD EPYC), summing to 1.9 min.", "r²SCAN DFPT Γ-point phonons with their ground state, 3 runs (8 atoms, 784 k-points): 10 to 11 min each on 16 vCPUs (AMD EPYC), summing to 32 min.", "Together these used 8.9 vCPU-hours."]}}